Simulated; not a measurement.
{"formula": "C14H18N2Ni2O14", "space_group": "P-1", "property": "refractive index and optical absorption", "method": {"name": "r²SCAN+U+rVV10 by independent particles, moved to HSE06's gap, without excitons, local fields, phonons or spin–orbit coupling", "program": "dft", "known_error": "We have no test on magnets, and in our tests on 54 other crystals with direct gaps over 1.2 eV, it missed the refractive index measured below the gap by 3% on average."}, "notes": ["In a magnet one shift for all transitions is crude, and those within an ion's own shell, which colour many such crystals, are missing. Local fields would lower the index and the absorption most for light polarised perpendicular to its layers. In our tests on four layered semiconductors, that index less the one within the layers was 0.2 to 0.6 too high, so a large birefringence may be half the real one, and a small one many times too small or of the wrong sign.", "The onsets share the error of HSE06's gap. In our tests on 44 magnetic insulators of 3d metals, HSE06 missed the measured gap, mostly an edge of absorption, by 0.7 eV on average, and was usually too wide.", "Coordinates of k are in the reciprocal axes of the conventional cell.", "The remaining notes are on the crystal's structure and ground state.", "In our tests on oxides of divalent Mn or Ni, the gap in r²SCAN with a U was mostly too narrow, by up to 1.8 eV.", "r²SCAN+U+rVV10 can choose the wrong magnetic order, or give one to a crystal that really has none."], "caution": "Some of these results are doubtful; see the notes after them.", "values": {"refractive_index_at_long_wavelengths": 1.72, "electronic_permittivity": 2.95, "refractive_index_at_589_nm": 1.75, "refractive_index_at_589_nm_by_polarisation": {"at 28° from b": 1.67, "at 46° from a": 1.76, "at 37° from c": 1.82}, "birefringence_at_long_wavelengths": 0.13, "birefringence_at_589_nm": 0.147, "abbe_number": 28, "onset_of_direct_absorption_at_1_per_μm_eV": 4.07, "onset_above_band_gap_eV": 0.03, "onset_of_direct_absorption_at_10_per_μm_eV": 4.78, "direct_absorption_at_589_nm_per_μm": 0, "efficiency_of_an_ideal_solar_cell_0.5_μm_thick_by_direct_absorption_percent": 0.0}, "structure": {"cell": {"a": 7.171, "b": 7.906, "c": 9.242, "alpha": 97.19, "beta": 101.98, "gamma": 115.99}, "sites": [["N", "2i", 0.1719, 0.0687, 0.44], ["H", "2i", 0.0025, 0.1868, 0.7293], ["H", "2i", 0.1885, 0.0228, 0.8951], ["H", "2i", 0.2263, 0.6956, 0.5318], ["H", "2i", 0.3165, 0.315, 0.6188], ["H", "2i", 0.3183, 0.5952, 0.4225], ["H", "2i", 0.3356, 0.4921, 0.985], ["H", "2i", 0.3861, 0.8516, 0.3397], ["H", "2i", 0.4197, 0.1674, 1.0011], ["H", "2i", 0.5011, 0.9236, 0.2113], ["Ni", "2i", 0.3967, 0.1798, 0.3251], ["C", "2i", 0.0019, 0.1046, 0.6261], ["C", "2i", 0.0897, 0.4183, 0.0998], ["C", "2i", 0.1015, 0.5789, 0.8928], ["C", "2i", 0.1747, 0.1742, 0.5658], ["C", "2i", 0.1891, 0.4965, 0.9928], ["C", "2i", 0.1892, 0.3241, 0.1968], ["C", "2i", 0.2095, 0.6597, 0.7769], ["O", "2i", 0.0983, 0.6737, 0.6601], ["O", "2i", 0.1329, 0.148, 0.1476], ["O", "2i", 0.3368, 0.1021, 0.8943], ["O", "2i", 0.3426, 0.424, 0.3194], ["O", "2i", 0.3449, 0.721, 0.4825], ["O", "2i", 0.391, 0.9235, 0.2603], ["O", "2i", 0.4096, 0.7054, 0.806]], "relaxed_in": "r²SCAN+U+rVV10 (U = 2.4 eV on Ni)", "starting_structure": "a measured one from the Crystallography Open Database"}, "ground_state": {"method": "r²SCAN+U+rVV10", "program": "dft", "energy_above_hull_meV_per_atom": 135, "magnetic_order": "antiferromagnetic"}, "notes_on_the_results": {"notes": ["Every transition is moved up by 1.18 eV, which makes the least direct gap 4.04 eV, as in HSE06. That is also its band gap.", "The transition across r²SCAN+U+rVV10's least direct gap, at the zone-boundary point k = (0, 0.5, −0.5), is weak: its Kane energy 2|p|²/m is 0.03 eV, as a mean over polarisations. The first transition at that point whose mean Kane energy is 1 eV or more lies 1.62 eV higher.", "Some polarisation reaches 1 per μm at 4.04 eV, but from 4.35 to 4.53 eV none does, and only at 4.67 eV do they all. The first polarisation lies at 34° from c and the last at 47° from b, 77° apart. In between, the strongest absorption falls back to 0.00 per μm, at 4.45 eV.", "Up to 11 eV, the mean ε₂, smoothed by 0.1 eV, has 5 peaks, of which the lowest in energy and the most prominent are 1.1 at 4.8 eV, 3.6 at 5.6 eV, 2.1 at 6.4 eV and 2.0 at 8.0 eV.", "A weaker band lies below the main absorption, and the onset at 1 per μm may be either's."]}, "run_times": {"this_property": ["HSE06 single point with band energies (50 atoms, 18 k-points, bands at 6 k-points, spin-polarised): 2.8 min on 16 vCPUs (Intel Xeon).", "r²SCAN+U+rVV10 single point with independent-particle optics (50 atoms, 100 k-points, 50-point k-mesh for the optics, 226 bands, k·p interpolation between the k-points, spin-polarised): 4.3 min on 16 vCPUs (Intel Xeon).", "r²SCAN+U+rVV10 single point with independent-particle optics (50 atoms, 100 k-points, 1 k-point for the optics, 78 empty bands, spin-polarised): 6.0 min on 16 vCPUs (Intel Xeon).", "Together these used 3.5 vCPU-hours."]}}